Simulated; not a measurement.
{"fragment": "H", "formula": "H", "covered_by": "Ni(Cp)*, 3 in the cell, or 1.8 a nm²", "abbreviations": {"Cp": "cyclopentadienyl, C5H5"}, "face": "NiAl(110)", "about": "Part of a network of reactions for the thermal atomic layer deposition of NiAl on itself. The slab was cut from the crystal at rev-vdW-DF2's lattice (a = 2.881 Å), and is 6.2 Å thick, with its lowest 50% of atoms held and Al and Ni outermost. In rev-vdW-DF2 it had the lowest surface energy of 8 endings of 5 low-index faces that aren't polar, each in its smallest cell, at chemical potentials midway between those of the film's equilibria with its two neighbouring solids. In rev-vdW-DF2's tests of this slab with Cl, CO and an adatom, a finer k-mesh than the energies' moved an energy of adsorption by up to 0.02 eV (1.2%), a wider cell (where the site was the same) by 0.01 eV (1.1%), and more held layers by 0.04 eV (2.9%), where the percentages are of those energies' mean size.", "method": "Plane-wave PAW DFT in our DFT code. rev-vdW-DF2 made the structures and vibrations, from starts that learned potentials proposed, and r²SCAN+rVV10, optB88-vdW and RPBE are single points on those structures. optB88-vdW is close kin to rev-vdW-DF2, so their agreement shows little. RPBE has no dispersion, so it binds large fragments too weakly, to the slab and to each other. A star marks what is adsorbed. Energies are electronic, with no zero-point energy unless they say so. PET-MAD ran with D3 dispersion. The slab is Al56Ni56, with its lowest 56 atoms held, in a cell of 1.64 nm² by 22.5 Å, with a dipole correction. Its k-mesh is 2×2 shifted for structures and 3×3 for energies, which are extrapolated from a Gaussian smearing of 0.2 eV. Each energy had a search for lower electronic states. rev-vdW-DF2's also tested for a magnet, and the other methods have spin only where it found one. In a bond or a structure the slab's atoms are marked (s) and the layer's (l), and z is from the slab's highest atom under the layer alone. Atoms count as bonded within 1.22 times the sum of their covalent radii plus 0.1 Å, and hollows of different stacking aren't told apart. Wavenumbers are with the slab held still, so by the reduced mass the stretch of a bond to one of its atoms is too low, by up to about half where that atom is much the lighter. The layer is held still too, so the stretch of a heavy atom's bond to one of its light atoms can be several times too low. The layer's copies are spectators, and whatever the equation names is added to them. Every structure has that same count, which stay whole on the slab but are arranged anew, and its energy is taken against the layer alone, as its own search arranged it, which needn't be the lowest way. What is added can squeeze the spectators into the rest of a small cell, which can cost more than on a wide face at this coverage. Only a metal atom that is added, bare or in a complex, may bond to spectators, and not if one of its ligands is their like. Any other bond to one counts as another species, and so as another step. Whether such a layer would form, or last at a process's temperature, isn't tested here.", "the_layer_alone_in_rev-vdW-DF2": {"copies_by_their_bonds": {"Ni to 2 Al and 2 Ni": 3}}, "known_errors": ["Against 9 binding energies of H, O and small molecules on Ru, Rh and Ir, derived from measurements, the mean absolute error was 0.33 eV (29% of the mean size) in rev-vdW-DF2, 0.49 (43%) in r²SCAN+rVV10, 0.33 (29%) in optB88-vdW and 0.29 (25%) in RPBE. In rev-vdW-DF2, all of them were too strong. RPBE's error is mostly that of NH₃ and two alkanes, which it binds too weakly or not at all. In rev-vdW-DF2, 7 differences between them of over 0.2 eV (0.61 on average) were 25% off, and 100% had the right sign. So rev-vdW-DF2 missed our pass mark (0.2 eV and 25%, with differences under 50% off and 85% right in sign). Trends between faces are barely tested. No measured case had a halogen, a precursor or a large ligand, or was on Mo or a compound.", "That check is of clean faces. Among spectators only two values were checked, water's binding among O on Ru and CO's barrier to burning among O on Rh (with 0.44 of a layer, against the measured 0.5), and the mean absolute error was 0.18 eV (20% of the mean size) in rev-vdW-DF2, 0.33 (37%) in r²SCAN+rVV10, 0.18 (21%) in optB88-vdW and 0.27 (30%) in RPBE. These are too few for a pass.", "A lower arrangement may exist. A fragment that is no step's reactant has seldom had such a start.", "Of 161 random states and tops on covered faces, a search twice as long from another seed found one lower by over 0.1 eV for 29 (18%), by 1.12 eV at most, and only a higher one for 25. It found one for 1 of the 2 that had none.", "In 14 random cases with no spin in the narrower cells, VASP's r²SCAN+rVV10 gave the saddles' heights over their two ends within 0.008 eV of this program's on average (1.0% of their mean size), and 0.04 eV at worst."], "search": "The learned potential PET-MAD relaxed 56 starts, and then 32 changes to the lowest. Another learned potential relaxed the lowest again. DFT relaxed 4 of the proposed structures.", "reaction": "0.5 H2(g) → H*", "its_energy_eV": {"covered": {"rev-vdW-DF2": -0.4, "r²SCAN+rVV10": -0.54, "optB88-vdW": -0.35, "RPBE": -0.25, "range": "0.29 eV, 75% of their mean size (0.19 eV without RPBE)", "signs": "agree"}, "clean": {"rev-vdW-DF2": -0.31, "r²SCAN+rVV10": -0.45, "optB88-vdW": -0.25, "RPBE": -0.18}}, "rise_from_the_clean_face_eV": {"rev-vdW-DF2": -0.09, "r²SCAN+rVV10": -0.09, "optB88-vdW": -0.1, "RPBE": -0.07, "range": "0.03 eV, of values near zero (0.01 eV without RPBE)", "signs": "agree"}, "in_rev-vdW-DF2": {"bonded": "H to 2 Ni", "bonded_on_the_clean_face": "H to 1 Al and 2 Ni", "bonds_to_the_slab_Å": {"H1–Ni(s)": [1.69, 1.7]}, "bader_charge_e": -0.42, "work_function_eV": {"the_layer_alone": 4.3, "with_it": 4.3}, "wavenumbers_cm-1": "428 1001 1093", "to_the_nearest_spectators_Å": ["H1–H(l) 2.90", "H1–H(l) 3.06", "H1–H(l) 4.88"], "structure_Å": "H1 0.00 0.00 0.68; Ni(s) -1.26 -0.55 -0.31; Ni(s) 0.94 1.02 -0.30; H(l) 1.76 -0.54 2.92; H(l) -1.91 0.99 2.86; H(l) -4.02 -1.00 3.26"}, "notes": ["Some of the clean face's values are from a cell of another width."], "run_times": ["a search for a fragment's layers with the learned potential PET-MAD (200 atoms): 2,827 s on 16 vCPUs (AMD EPYC).", "anneals by molecular dynamics, and relaxations with a learned potential, and not DFT (145 atoms): 122 s on one shared H100.", "relaxations with a learned potential, and not DFT, 2 runs (145 to 146 atoms): 2 s each on one shared H100.", "rev-vdW-DF2 relaxation of a slab in our DFT code, 9 runs (145 to 146 atoms): 250 to 1,049 s each on 16 vCPUs (AMD EPYC, Intel Xeon).", "rev-vdW-DF2 single point on a slab in our DFT code, with a search for lower electronic states, 5 runs (145 to 146 atoms): 154 to 840 s each on 16 vCPUs (AMD EPYC, Intel Xeon).", "a search for a fragment's poses with the learned potential PET-MAD (113 atoms): 78 s on 16 vCPUs (Intel Xeon).", "a search for a fragment's poses among spectators with the learned potential PET-MAD (146 atoms): 414 s on 16 vCPUs (Intel Xeon).", "r²SCAN+rVV10 single point on a slab in our DFT code, with a search for lower electronic states, 2 runs (145 to 146 atoms): 261 to 348 s each on 16 vCPUs (AMD EPYC, Intel Xeon).", "optB88-vdW single point on a slab in our DFT code, with a search for lower electronic states, 2 runs (145 to 146 atoms): 70 to 314 s each on 16 vCPUs (AMD EPYC, Intel Xeon).", "RPBE single point on a slab in our DFT code, with a search for lower electronic states, 2 runs (145 to 146 atoms): 54 to 126 s each on 16 vCPUs (AMD EPYC, Intel Xeon).", "rev-vdW-DF2 force constants of an adsorbate by finite differences in our DFT code (146 atoms): 237 s on 16 vCPUs (Intel Xeon)."]}